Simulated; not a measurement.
{"formula": "Pd5Zn4In", "space_group": "P4/mmm", "property": "relaxed structure and formation energy", "method": {"name": "r²SCAN", "program": "dft", "known_error": "On alloys and other crystals with few anions or none in our tests, it missed measured formation enthalpies by 0.05 eV per atom and volumes by 1.5% on average. Its competing phases and elements may have used any of our builds. Put on one zero, their energies agreed within 0.13 meV per atom in nine of ten, but about one magnetic run in fifty ended in another state."}, "notes": ["A learned potential took the relaxation's first steps, and DFT finished it. No distortion of lower symmetry was looked for, except any that an order of spins or orbitals brings, so the crystal may be unstable against one.", "The hull is built from a list of measured and predicted phases of these elements, in the same method. Most of those were relaxed by a learned potential and then loosely by DFT, which in a few left the potential's cell as it was.", "In our tests the cohesive energies of 22 transition metals missed by 0.4 eV per atom on average, and a compound carries its elements' errors in proportion.", "The states at the Fermi level are averaged over about 0.1 eV.", "A label such as Pd1 counts that element's sites, in the structure's order.", "The formation energy is relative to fcc Pd (ferromagnetic in r²SCAN, unlike the real metal; the moments lower that metal by about 10 meV per Pd atom), hcp Zn and tetragonal In.", "Our list of phases has no other structure of this formula, so none was compared."], "caution": "Some of these results are doubtful; see the notes after them.", "values": {"formation_energy_eV_per_atom": -0.577, "energy_above_hull_meV_per_atom": 15, "cohesive_energy_eV_per_atom": 3.46, "band_gap_eV": 0.0, "states_at_fermi_level_per_eV_per_atom": 0.34, "unenhanced_sommerfeld_coefficient_mJ_per_K2_per_mol_of_atoms": 0.8, "density_g_per_cm3": 10.32, "volume_Å3_per_atom": 14.62, "magnetic_order": "none", "dimensions_of_bonding": 3, "is_polar": false, "nearest_neighbours_Å": {"Pd–Zn": 2.62, "Pd–In": 2.84}, "neighbours": {"Pd1": "8 Zn at 2.63 Å and 6 Pd (2 at 2.98 and 4 at 3.05 Å)", "Pd2": "8 Zn (4 at 2.62 and 4 at 2.64 Å) and 6 Pd (1 at 2.98, 1 at 3.03 and 4 at 3.05 Å)", "Pd3": "4 Zn at 2.63 Å, 4 In at 2.84 Å and 5 Pd (1 at 3.03 and 4 at 3.05 Å)", "Zn1": "8 Pd (4 at 2.62 and 4 at 2.63 Å) and 6 Zn (2 at 3.00 and 4 at 3.05 Å)", "Zn2": "8 Pd (4 at 2.63 and 4 at 2.64 Å) and 5 Zn (1 at 3.00 and 4 at 3.05 Å)", "In": "8 Pd at 2.84 Å and 4 In at 3.05 Å"}, "shortest_distances_of_other_pairs_Å": {"Zn–In": 3.36}, "lowest_mixture_of_other_formulas": [{"formula": "PdZn", "space_group": "P4/mmm", "share_of_atoms": 0.8, "formation_energy_eV_per_atom": -0.596, "structure_is_from": "the Materials Project"}, {"formula": "Pd13In9", "space_group": "P-3m1", "share_of_atoms": 0.105, "formation_energy_eV_per_atom": -0.588, "structure_is_by_analogy": true}, {"formula": "Pd2In3", "space_group": "P-3m1", "share_of_atoms": 0.095, "formation_energy_eV_per_atom": -0.556, "structure_is_from": "the Materials Project"}], "energy_above_that_mixture_meV_per_atom": 15}, "structure": {"cell": {"a": 3.049, "c": 15.723}, "sites": [["Pd", "1a", 0, 0, 0], ["Pd", "2g", 0, 0, 0.1898], ["Pd", "2g", 0, 0, 0.3822], ["Zn", "2h", 0.5, 0.5, 0.0953], ["Zn", "2h", 0.5, 0.5, 0.2864], ["In", "1d", 0.5, 0.5, 0.5]], "relaxed_in": "r²SCAN", "before_relaxation": {"source": "a calculated one from the Alexandria database", "space_group": "P4/mmm", "cell": {"a": 3.098, "c": 15.764}, "sites": [["Pd", "1a", 0, 0, 0], ["Pd", "2g", 0, 0, 0.1901], ["Pd", "2g", 0, 0, 0.3833], ["Zn", "2h", 0.5, 0.5, 0.095], ["Zn", "2h", 0.5, 0.5, 0.2862], ["In", "1d", 0.5, 0.5, 0.5]]}}, "notes_on_the_results": {"notes": ["In a separate calculation of its elastic constants at 0 K, a strain lowered the structure's energy, so it came out mechanically unstable. These values are for it undistorted.", "The relaxed crystal is itself among the listed phases, one from Alexandria.", "No lower state came from starting with parallel spins."]}, "run_times": {"relaxation_and_ground_state": ["The learned potential PET-MAD, first guess at the structure, which DFT may not use (10 atoms): 10 s on 4 vCPUs (Intel Xeon).", "r²SCAN single point, 5 runs (10 atoms): from 6 s (64 k-points, spin-polarised) to 20 s (576 k-points) on 4 vCPUs (AMD EPYC), summing to 70 s.", "r²SCAN relaxation, 2 runs (10 atoms): 7 s (576 k-points, 6 steps) and 8 s (288 k-points, 4 steps) on 16 vCPUs (AMD EPYC).", "r²SCAN single point with band energies (10 atoms, 324 k-points, bands at 162 k-points): 12 s on 16 vCPUs (AMD EPYC).", "Together these used 13 vCPU-minutes."]}}